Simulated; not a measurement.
{"formula": "Zr2InC", "space_group": "P6_3/mmc", "property": "Seebeck coefficient against doping and temperature", "of": {"carriers": "holes"}, "method": {"name": "Boltzmann equation at a constant relaxation time, on r²SCAN's bands with spin–orbit coupling", "program": "The DFT code and BoltzTraP2 26.3.1", "known_error": "In our tests on six undoped semimetals at 300 K, it had the wrong sign in four, and missed the measured coefficients by 9 to 177 μV/K. In later tests with the DFT code on ScAs and WSi₂, whose bands overlap by over 1 eV, it had the right signs, and missed their small coefficients by up to 7 μV/K. Our only test on a doped crystal whose bands overlap by over 0.1 eV in r²SCAN was Cu₃SbSe₄, which is really a semiconductor, and there it missed measured coefficients by up to 340 μV/K. Our checks add no k-points between the lines that a note describes, so a value can occasionally be off by several times what they show, above all where many bands cross near an edge, as in a supercell."}, "notes": ["Each mass is that of one parabolic band with as many holes and the same conductivity or Seebeck coefficient. Those are of the holes alone, and count the undoped crystal's own among them.", "The values without an axis are for grains of all orientations side by side.", "While one sign of carrier conducts, the coefficient depends on how the relaxation time changes with energy, and not on its length. The second set of values has scattering in proportion to the density of states, which in doped crystals missed measurements by more, nearly always falling short, and sometimes had the wrong sign. Among undoped semimetals it had the measured sign in CoSi, NbP, NbAs, TaAs and ScAs, but on r²SCAN's bands not in Fe₂VAl.", "Doping only moves the Fermi level in the static crystal's bands, which is crude at 10²¹ per cm³. Phonon drag and polarons are left out, and whether the crystal can be so doped or so heated isn't calculated."], "caution": "Some of these results are doubtful; see the notes after them.", "structure": {"cell": {"a": 3.363, "c": 15.029}, "sites": [["Zr", "4f", "1/3", "2/3", 0.5824], ["In", "2c", "1/3", "2/3", 0.25], ["C", "2a", 0, 0, 0]], "relaxed_in": "r²SCAN", "starting_structure": "a calculated one from the Materials Project"}, "values": {"net_doping_per_cm3": [1e+18, 1e+19, 1e+20, 1e+21], "seebeck_coefficient_microvolt_per_K": {"300 K": [3, 3, 3, 5], "600 K": [8, 8, 8, 10], "900 K": [12, 12, 13, 14]}, "seebeck_coefficient_with_scattering_by_density_of_states_microvolt_per_K": {"300 K": [-2, -2, -2, -3], "600 K": [-5, -5, -5, -7], "900 K": [-6, -6, -6, -9]}, "seebeck_coefficient_by_axis_microvolt_per_K": {"a": {"300 K": [5, 5, 5, 5], "600 K": [10, 10, 10, 11], "900 K": [15, 15, 16, 17]}, "c": {"300 K": [-17, -17, -17, -5], "600 K": [-21, -21, -21, -11], "900 K": [-26, -26, -25, -17]}}, "conductivity_over_relaxation_time_1e18_per_ohm_m_s": {"300 K": [290, 290, 300, 300], "600 K": [300, 300, 300, 310], "900 K": [300, 300, 300, 310]}, "conductivity_over_relaxation_time_by_axis_1e18_per_ohm_m_s": {"a": {"300 K": [410, 410, 410, 430], "600 K": [410, 410, 410, 430], "900 K": [410, 410, 420, 430]}, "c": {"300 K": [61, 61, 60, 53], "600 K": [63, 63, 62, 58], "900 K": [66, 66, 65, 62]}}, "undoped_seebeck_coefficient_microvolt_per_K": {"300 K": 3, "600 K": 8, "900 K": 12}, "undoped_seebeck_coefficient_with_scattering_by_density_of_states_microvolt_per_K": {"300 K": -2, "600 K": -5, "900 K": -6}, "undoped_seebeck_coefficient_by_axis_microvolt_per_K": {"a": {"300 K": 5, "600 K": 10, "900 K": 15}, "c": {"300 K": -17, "600 K": -21, "900 K": -26}}, "undoped_conductivity_over_relaxation_time_1e18_per_ohm_m_s": {"300 K": 290, "600 K": 300, "900 K": 300}, "undoped_conductivity_over_relaxation_time_by_axis_1e18_per_ohm_m_s": {"a": {"300 K": 410, "600 K": 410, "900 K": 410}, "c": {"300 K": 61, "600 K": 63, "900 K": 66}}, "undoped_carriers_of_each_sign_per_cm3": {"300 K": 8.1e+21, "600 K": 8.1e+21, "900 K": 8.1e+21}, "fermi_level_below_the_valence_band_top_eV": {"300 K": [1.13, 1.14, 1.14, 1.2], "600 K": [1.13, 1.13, 1.14, 1.2], "900 K": [1.13, 1.13, 1.13, 1.19]}, "conductivity_mass_in_electron_masses": {"300 K": [1.3, 1.3, 1.3, 1.3], "600 K": [1.3, 1.3, 1.3, 1.3], "900 K": [1.3, 1.3, 1.3, 1.3]}, "seebeck_mass_in_electron_masses": {"300 K": [1.0, 1.0, 1.0, 0.94], "600 K": [0.98, 0.98, 0.98, 0.98], "900 K": [0.98, 0.98, 0.98, 1.0]}, "highest_power_factor_over_relaxation_time_1e10_W_per_m_K2_s": {"300 K": 0.65, "600 K": 3.1, "900 K": 6.5}, "doping_at_that_power_factor_per_cm3": {"300 K": 1e+21, "600 K": 1e+21, "900 K": 1e+21}, "seebeck_coefficient_at_that_power_factor_microvolt_per_K": {"300 K": 5, "600 K": 10, "900 K": 14}, "overlap_of_these_bands_eV": 2.09}, "ground_state": {"method": "r²SCAN", "program": "dft", "energy_above_hull_meV_per_atom": 0, "magnetic_order": "none"}, "notes_on_the_results": {"notes": ["The undoped crystal's own electrons and holes change the coefficient by 10 μV/K or more up to 10²¹ per cm³ at 300 K, up to 10²¹ at 600 K and up to 10²¹ at 900 K, and the second set's often at heavier doping and lower temperature too. Those values hang on the overlap, and on giving electrons and holes the same relaxation time. r²SCAN can close a real gap. HSE06 gives these bands no gap.", "The bands have an overlap of 2.09 eV, against an overlap of 2.07 eV without spin–orbit coupling. A narrow gap or an overlap can change much with the method, and these results with it.", "The sums count the calculated bands' states within 1.2 eV of the band edges, with BoltzTraP2's limit on the Fermi function's argument (fd._FD_XMAX) set to 60. For the second set, our script finds the mean squared velocity at each energy in bins of 0.005 meV, on up to eight randomly shifted k-meshes.", "BoltzTraP2 interpolated the bands from 2,222 k-points that symmetry leaves distinct, and misses further points in and around the overlap by about 4 meV. The crystal's lattice planes lie up to 15.0 Å apart, so each k-point near a band edge was put on a line of 12 across the zone, at right angles to those planes. As a check, the sums were repeated with lines of half as many, and with a Fourier series that is smoother from one line to the next, and on a coarser mesh of the interpolated bands, each time with other random shifts. That changes the given tables of Seebeck coefficients and conductivities by 3% or less, with a coefficient's size taken as at least 86 μV/K and at most 500.", "If the real crystal has a gap, even HSE06 may leave it too narrow or closed, since the structure was relaxed without one, which can move the bonds that set it.", "The undoped values hang on the overlap, and the coefficient above all on the assumption that electrons and holes have the same relaxation time. At 300, 600 and 900 K the two sets disagree even in its sign, so the bands alone don't settle it.", "The highest power factor is sought among the dopings of 10¹⁷ to 10²¹ per cm³ that give the coefficient the carriers' own sign, and leave the Fermi level within 0.5 eV of the overlap. At 300, 600 and 900 K it is still rising at one of those limits. At 300, 600 and 900 K its coefficient is under 100 μV/K in size, so the carriers' own conduction of heat would leave a poor thermoelectric."]}, "run_times": {"this_property": ["r²SCAN+SOC single point with band energies, 4 runs (8 atoms, 432 k-points): from 14 s (bands at 32 k-points) to 36 s (bands at 256 k-points) on 16 vCPUs (AMD EPYC), summing to 1.7 min.", "r²SCAN+SOC single point with band energies, 7 runs (8 atoms, 432 k-points): from 83 s (bands at 217 k-points) to 3.5 min (bands at 218 k-points) on 4 vCPUs (Intel Xeon), summing to 15 min.", "BoltzTraP2, band interpolation and Boltzmann transport, 4 runs (8 atoms, 12 bands): from 1.8 min to 3.8 min (both of those: 2,222 irreducible k-points) on 4 vCPUs (AMD EPYC), summing to 12 min.", "Together these used 2.2 vCPU-hours."]}}